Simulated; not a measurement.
{"formula": "Pb3CdF8", "space_group": "Pm-3m", "property": "orbital make-up of the electronic states", "method": {"name": "r²SCAN, with Löwdin's projections of the states", "program": "our DFT code", "known_error": "In our tests on 61 crystals, our DFT code and VASP agreed within 0.05 eV on a centre and 1 point on a share nine times in ten, but another choice of orbitals often changes a share by 10 to 60% of itself, and typically moves a centre by 0.1 eV, or by 0.3 for an early metal's d and 0.7 for a metal's p."}, "notes": ["Our DFT code projects the states on free atoms' orbitals, made orthogonal by Löwdin's method, and our own script averages over energy, so counts and shares are approximate.", "A shell's centre is the mean energy of the middle 80% of its filled states, over all its element's atoms, and its marks are the means around their 10% and 90% points. Its count includes its share of the bonds, so a formally empty shell has one too.", "What a shell has below the lowest energy that is counted, as in the 2s bands of N, O and F, is left out, so its count can be short.", "In our tests against measurement (in arXiv:1505.05245 and arXiv:2007.11150), r²SCAN put the d states of Zn and Cd 1.6 to 3.2 eV too high.", "Energies are from the valence-band top, and states are counted down to −12 eV, or −17 for Pb 6s and Cd 4d. A shell may have gaps between its marks, so its centre is a mean and needn't be a level. Weight in a distant band can pull a mark far out, and the centre too.", "The shares of the highest filled and the lowest empty state are means over any states that are degenerate with them. Those within 0.3 eV can differ, since a flatter band nearby can outweigh that state.", "The rest of the states lies in shells that aren't named, such as most elements' outer s, or in no orbital, as between the atoms. Most metals' empty p shells aren't projected on, so their neighbours' counts and shares take in part of that weight.", "These states are calculated without spin–orbit coupling, which would split Pb 6p.", "The remaining notes are on the crystal's structure and ground state.", "Without spin–orbit coupling, the gap in r²SCAN of a halide of Tl or Pb is typically about 10% too narrow.", "With spin–orbit coupling a gap in r²SCAN is usually too narrow, so it needn't be nearer the real one than the gap without."], "values": {"filled_shells": {"Pb 6s": {"electrons_per_atom": 1.9, "centre_eV": -4.3, "lower_mark_eV": -6.5, "upper_mark_eV": -0.1}, "Pb 6p": {"electrons_per_atom": 0.7, "centre_eV": -3.29, "lower_mark_eV": -4.1, "upper_mark_eV": -2.5}, "Cd 4d": {"electrons_per_atom": 10.0, "centre_eV": -5.97, "lower_mark_eV": -6.2, "upper_mark_eV": -4.3}, "F 2p": {"electrons_per_atom": 5.7, "centre_eV": -2.65, "lower_mark_eV": -4.5, "upper_mark_eV": -1.2}}, "shares_within_0.3_eV_of_the_valence_band_top_percent": {"F 2p": 62, "Pb 6s": 36, "the rest": 1}, "shares_within_0.3_eV_of_the_conduction_band_bottom_percent": {"Pb 6p": 54, "F 2p": 12, "Pb 6s": 3, "the rest": 31}, "shares_of_the_highest_filled_state_percent": {"F 2p": 66, "Pb 6s": 33, "the rest": 1}, "shares_of_the_lowest_empty_state_percent": {"Pb 6p": 70, "F 2p": 22, "the rest": 8}}, "structure": {"cell": {"a": 5.782}, "sites": [["Pb", "3c", 0, 0.5, 0.5], ["Cd", "1a", 0, 0, 0], ["F", "8g", 0.2386, 0.2386, 0.2386]], "relaxed_in": "r²SCAN", "starting_structure": "a calculated one from the Alexandria database"}, "ground_state": {"method": "r²SCAN", "program": "our DFT code", "energy_above_hull_meV_per_atom": 14, "magnetic_order": "none"}, "run_times": {"this_property": ["Our DFT code, r²SCAN single point with density of states (12 atoms, 5×5×5 k-mesh, 10×10×10 k-mesh for the density of states): 6 s on 16 vCPUs (Intel Xeon)."]}}